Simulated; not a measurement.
{"formula": "Na2AgBi", "space_group": "Cmcm", "property": "relaxed structure and formation energy", "method": {"name": "r²SCAN+rVV10", "program": "our DFT code"}, "notes": ["A learned potential took the relaxation's first steps, and DFT finished it. No distortion of lower symmetry was looked for, except any that an order of spins or orbitals brings, so the crystal may be unstable against one.", "The values with spin–orbit coupling rest on a further run, with no atom moved. All the others leave it out. In our tests on six compounds, our DFT code and VASP differed by 0.01 eV per atom on average in the coupling's effect on the formation energy.", "The hull is built from a list of measured and predicted phases of these elements, in the same method. Most of those were relaxed by a learned potential and then loosely by DFT, which in a few left the potential's cell as it was.", "In our tests the cohesive energies of 22 transition metals missed by 0.4 eV per atom on average, and a compound carries its elements' errors in proportion.", "Without spin–orbit coupling, which lowers free atoms of Tl, Pb, Bi and Po, the cohesive energy is too high.", "The formation energy is relative to bcc Na, fcc Ag and rhombohedral Bi.", "With spin–orbit coupling a gap in r²SCAN+rVV10 is usually too narrow, so it needn't be nearer the real one than the gap without."], "caution": "Some of these results are doubtful; see the notes after them.", "values": {"formation_energy_eV_per_atom": -0.335, "energy_above_hull_meV_per_atom": 10, "cohesive_energy_eV_per_atom": 2.33, "band_gap_eV": 0.69, "gap_is_direct": false, "least_direct_gap_eV": 0.89, "density_g_per_cm3": 5.62, "volume_Å3_per_atom": 26.78, "magnetic_order": "none", "formation_energy_with_spin_orbit_eV_per_atom": -0.322, "band_gap_with_spin_orbit_eV": 0.51, "least_direct_gap_with_spin_orbit_eV": 0.6, "dimensions_of_bonding": 3, "is_polar": false, "nearest_neighbours_Å": {"Ag–Bi": 2.79, "Na–Bi": 3.2}, "neighbours": {"Na": "4 Bi (1 at 3.20, 1 at 3.30 and 2 at 3.35 Å), 5 Na (1 at 3.35, 2 at 3.51 and 2 at 3.79 Å) and 4 Ag (2 at 3.53 and 2 at 3.54 Å)", "Ag": "2 Bi at 2.79 Å, 2 Ag at 2.88 Å and 8 Na (4 at 3.53 and 4 at 3.54 Å)", "Bi": "2 Ag at 2.79 Å (62° apart) and 8 Na (2 at 3.20, 2 at 3.30 and 4 at 3.35 Å)"}, "lowest_mixture_of_other_formulas": [{"formula": "Na3Bi", "space_group": "P6_3/mmc", "share_of_atoms": 0.5, "formation_energy_eV_per_atom": -0.495, "structure_is_from": "the Materials Project"}, {"formula": "NaBi", "space_group": "P4/mmm", "share_of_atoms": 0.25, "formation_energy_eV_per_atom": -0.387, "structure_is_from": "the Materials Project"}, {"formula": "Ag", "share_of_atoms": 0.25}], "energy_above_that_mixture_meV_per_atom": 10}, "structure": {"cell": {"a": 9.31, "b": 8, "c": 5.753}, "sites": [["Na", "8g", 0.1799, 0.3461, 0.25], ["Ag", "4a", 0, 0, 0], ["Bi", "4c", 0, 0.701, 0.25]], "relaxed_in": "r²SCAN+rVV10", "before_relaxation": {"source": "a calculated one, made by putting other elements into a structure from the Materials Project or the Crystallography Open Database and relaxing it with the learned potential PET-OMat", "space_group": "Cmcm", "cell": {"a": 9.591, "b": 7.977, "c": 5.878}, "sites": [["Na", "8g", 0.1817, 0.3388, 0.25], ["Ag", "4a", 0, 0, 0], ["Bi", "4c", 0, 0.695, 0.25]]}}, "notes_on_the_results": {"notes": ["With a gap as narrow as this crystal's, r²SCAN+rVV10 can put the wrong valley lowest, as it does in Ge.", "Learned potentials relaxed some other structures of this formula and put them higher, and DFT didn't calculate them, so one may still be lower. The nearest is in space group F-43m, and is estimated to lie about 35 meV per atom higher.", "The relaxed crystal is itself among the listed phases, one built by analogy with a form of Na₂AuBi.", "No moments survive from a start with parallel spins.", "The band gap is indirect, from the zone-boundary point k = (1, 0, 0) to a point near k = (0.14, 0, 0). The least direct gap lies at the zone-boundary point k = (1, 0, 0). Here k is in the reciprocal axes of the conventional cell.", "Spin–orbit coupling changes the gap by at most a third, and on average narrows the direct gaps by under a third of the least one, so the bands are taken not to be inverted by it.", "At its size, the gap in r²SCAN+rVV10 is typically 20 to 40% too narrow, by our tests, and can be under half the real one."], "on_the_method": {"known_error": "On compounds with a large volume per atom in our tests, it missed measured formation enthalpies by 0.06 eV per atom and volumes by 1.7% on average. Its competing phases and elements may have used any of our builds. Put on one zero, their energies agreed within 0.13 meV per atom in nine of ten, but about one magnetic run in fifty ended in another state."}}, "run_times": {"relaxation_and_ground_state": ["Our DFT code, r²SCAN+rVV10 single point, 4 runs (8 atoms): from 6 s (54 k-points) to 12 s (180 k-points) on 4 vCPUs (Intel Xeon), summing to 39 s.", "Our DFT code, r²SCAN+rVV10 relaxation (8 atoms, 105 k-points, 6 steps): 9 s on 16 vCPUs (Intel Xeon).", "Our DFT code, r²SCAN+rVV10 single point with band energies (8 atoms, 96 k-points, bands at 118 k-points): 10 s on 16 vCPUs (Intel Xeon).", "Our DFT code, r²SCAN+rVV10 single point with band energies, 4 runs (8 atoms, 96 k-points): from 8 s (bands at 10 k-points) to 14 s (bands at 50 k-points) on 4 vCPUs (Intel Xeon), summing to 44 s.", "Our DFT code, r²SCAN+rVV10+SOC single point with band energies, 2 runs (8 atoms, 54 k-points): 4 s (bands at 13 k-points) and 9 s (with a search for the band edges over many further k-points) on 16 vCPUs.", "Together these used 14 vCPU-minutes."]}}